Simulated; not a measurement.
{"formula": "Bi4Si3O12", "space_group": "I-43d", "property": "infrared spectrum", "method": {"name": "r²SCAN, from the harmonic vibrations at Γ and the Born charges", "program": "dft", "known_error": "In our tests of r²SCAN on 200 measured infrared and Raman lines of 41 crystals, half of the frequencies were within 1.6% and nine in ten within 7%, soft ones worst, but no intensity was compared with a measurement."}, "notes": ["By symmetry, the optical modes are 4A1 + 9E, seen in Raman spectra alone; 14T2, seen in both Raman and infrared spectra; and 5A2 + 14T1, seen in neither.", "The lines are at their harmonic, transverse frequencies. Stability away from Γ wasn't calculated. Only some are described one by one, mostly the strongest. Intensities are areas, averaged over directions and for a mole of the formula as it's written. A relative one has the largest as 100, and is null where symmetry forbids the line. Only the main shares of the kinetic energy are given. A line with no motion named may still stretch bonds.", "The values leave out spin–orbit coupling.", "The remaining notes are on the crystal's structure and ground state.", "With spin–orbit coupling a gap in r²SCAN is usually too narrow, so it needn't be nearer the real one than the gap without."], "caution": "The crystal's structure or ground state is in some doubt; see the notes after the results.", "structure": {"cell": {"a": 10.311}, "sites": [["Bi", "16c", 0.0839, 0.0839, 0.0839], ["Si", "12a", 0.375, 0, 0.25], ["O", "48e", 0.038, 0.1179, 0.6903]], "relaxed_in": "r²SCAN", "starting_structure": "a measured one from the Crystallography Open Database"}, "values": {"infrared_active_lines": 14, "strongest_line_cm-1": 886, "its_intensity_km_per_mol": 6843, "total_intensity_km_per_mol": 19269, "highest_polar_longitudinal_frequency_cm-1": 994, "lines": [{"frequency_cm-1": 54, "symmetry": "T1", "relative_intensity": null, "raman_active": false, "kinetic_energy": "Bi 86%"}, {"frequency_cm-1": 170, "symmetry": "T2", "relative_intensity": 49, "raman_active": true, "kinetic_energy": "O 66%, Bi 18%, Si 16%", "motion": "shifts SiO₄ groups"}, {"frequency_cm-1": 206, "symmetry": "T2", "relative_intensity": 9, "raman_active": true, "kinetic_energy": "O 89%", "motion": "turns SiO₄ groups"}, {"frequency_cm-1": 275, "symmetry": "T2", "relative_intensity": 3, "raman_active": true, "kinetic_energy": "O 91%", "motion": "turns SiO₄ groups"}, {"frequency_cm-1": 355, "symmetry": "T2", "relative_intensity": 18, "raman_active": true, "kinetic_energy": "O 62%, Si 33%", "motion": "shifts SiO₄ groups"}, {"frequency_cm-1": 477, "symmetry": "T2", "relative_intensity": 18, "raman_active": true, "kinetic_energy": "O 75%, Si 25%", "motion": "bends SiO₄ groups"}, {"frequency_cm-1": 531, "symmetry": "T2", "relative_intensity": 11, "raman_active": true, "kinetic_energy": "O 70%, Si 28%", "motion": "bends SiO₄ groups"}, {"frequency_cm-1": 872, "symmetry": "T2", "relative_intensity": 68, "raman_active": true, "kinetic_energy": "O 59%, Si 41%", "motion": "stretches Si–O antisymmetrically"}, {"frequency_cm-1": 886, "symmetry": "T2", "relative_intensity": 100, "raman_active": true, "kinetic_energy": "O 61%, Si 39%", "motion": "stretches Si–O antisymmetrically"}, {"frequency_cm-1": 984, "symmetry": "A2", "relative_intensity": null, "raman_active": false, "kinetic_energy": "O 61%, Si 39%", "motion": "stretches Si–O antisymmetrically"}], "all_absorbing_lines_cm-1": [66, 107, 152, 170, 206, 275, 313, 355, 477, 501, 531, 872, 886, 942], "their_relative_intensities": [1, 0, 1, 49, 9, 3, 2, 18, 18, 0, 11, 68, 100, 1]}, "ground_state": {"method": "r²SCAN", "program": "dft", "energy_above_hull_meV_per_atom": 0, "magnetic_order": "none"}, "notes_on_the_results": {"notes": ["The Born charges, as means over directions and each element's atoms, are 4.26 for Bi, 3.66 for Si and −2.33 for O. A flat surface's strongest phonon polariton, at which the permittivity is −1, lies at 970 cm⁻¹.", "The remaining notes are on the crystal's structure and ground state.", "The ground state's band edges weren't searched for again with spin–orbit coupling, so its gap with that may be too wide.", "Without spin–orbit coupling, a wide gap in r²SCAN of an oxide of Bi is typically within about 10% of the measured edge of absorption."]}, "run_times": {"this_property": ["r²SCAN DFPT Γ-point phonons, permittivity and Born charges with their ground state (38 atoms, 3×3×3 k-mesh): 90 s on one H100 GPU."]}}